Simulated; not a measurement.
{"series": "CH3OH* + F* → CH3O* + HF* on Mo(321)", "what_changes": "the layer that covers the face", "about": "These values are gathered from the members' own records, and the series may have further members that aren't given here. A pair of members is compared in the methods that have both. The methods disagree on it if two put it in opposite orders, each by more than any stated margin, and it's otherwise too close to tell if one is within that margin. Signs are counted likewise. A percentage is null where the mean size is within the margin. Agreement between methods doesn't show that they're right.", "quantities": [{"quantity": "the top above the reactants, in eV", "methods_and_checks": ["Plane-wave PAW DFT. rev-vdW-DF2 made the structures and vibrations, from starts that learned potentials proposed, and r²SCAN+rVV10, optB88-vdW and RPBE are single points on those structures. optB88-vdW is close kin to rev-vdW-DF2, so their agreement shows little. RPBE has no dispersion, so it binds large fragments too weakly, to the slab and to each other. A star marks what is adsorbed. Energies are electronic, with no zero-point energy unless they say so. PET-MAD ran with D3 dispersion. A covered cell keeps its whole layer, and no barrier to getting through that is counted. Against 15 barriers of small molecules on Ru, Rh, Ir and NiAl, derived from measurements (three are those of functionals that match molecular beams, one of them RPBE), the mean absolute error was 0.41 eV (46% of the mean size) in rev-vdW-DF2, 0.50 (55%) in r²SCAN+rVV10, 0.35 (39%) in optB88-vdW and 0.16 (18%) in RPBE. On average rev-vdW-DF2 put the 7 from the gas 0.56 eV (77%) too low, the 5 splittings on the surface 0.29 eV (31%) too low and the 3 recombinations 0.28 eV (22%) too high. In rev-vdW-DF2, 29 differences between them of over 0.2 eV (0.87 on average) were 58% off, and 86% had the right sign. So rev-vdW-DF2 missed our pass mark (0.2 eV and 25%, with differences under 50% off and 85% right in sign). RPBE met it. Trends between faces are barely tested. No measured case had a halogen, a precursor or a large ligand, or was on Mo or a silicide. That check is of clean faces. Among spectators only two values were checked, water's binding among O on Ru and CO's barrier to burning among O on Rh (with 0.44 of a layer, against the measured 0.5), and the mean absolute error was 0.18 eV (20% of the mean size) in rev-vdW-DF2, 0.33 (37%) in r²SCAN+rVV10, 0.18 (21%) in optB88-vdW and 0.27 (30%) in RPBE. These are too few for a pass."], "members": [{"member": "none", "rev-vdW-DF2": 0.75, "r²SCAN+rVV10": 0.82, "optB88-vdW": 0.75, "RPBE": 0.78}, {"member": "F*, 12 in the cell, or 10.8 a nm²", "rev-vdW-DF2": 0.3, "r²SCAN+rVV10": 0.27, "optB88-vdW": 0.32, "RPBE": 0.36}], "agreement": {"margin": 0.05, "all methods but RPBE": {"on_each_member's_sign": {"agree": 2, "disagree": 0}, "on_each_pair's_order": {"agree": 1, "disagree": 0}}, "all methods": {"on_each_member's_sign": {"agree": 2, "disagree": 0}, "on_each_pair's_order": {"agree": 1, "disagree": 0}}, "r²SCAN+rVV10 against rev-vdW-DF2": {"on_each_member's_sign": {"agree": 2, "disagree": 0}, "on_each_pair's_order": {"agree": 1, "disagree": 0}, "mean_difference": 0.02, "mean_absolute_difference_as_percent_of_the_mean_size": 9.5, "mean_absolute_difference_in_changes_between_members_as_percent_of_their_mean_size": 22.2}, "optB88-vdW against rev-vdW-DF2": {"on_each_member's_sign": {"agree": 2, "disagree": 0}, "on_each_pair's_order": {"agree": 1, "disagree": 0}, "mean_difference": 0.01, "mean_absolute_difference_as_percent_of_the_mean_size": 1.9, "mean_absolute_difference_in_changes_between_members_as_percent_of_their_mean_size": 4.4}, "RPBE against rev-vdW-DF2": {"on_each_member's_sign": {"agree": 2, "disagree": 0}, "on_each_pair's_order": {"agree": 1, "disagree": 0}, "mean_difference": 0.045, "mean_absolute_difference_as_percent_of_the_mean_size": 8.6, "mean_absolute_difference_in_changes_between_members_as_percent_of_their_mean_size": 6.7}}}]}